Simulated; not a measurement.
{"formula": "BaRuZnH6", "space_group": "P312", "property": "spin–orbit splittings at the band edges", "method": {"name": "r²SCAN with spin–orbit coupling", "program": "dft", "known_error": "In our tests on 11 semiconductors with no atom heavier than tellurium, r²SCAN's split-off energies were typically 5% under the measured ones (in Carrier and Wei, arXiv:cond-mat/0403409), while its gaps are usually too narrow, and its spin splittings have had only one test against measurement (Sakano et al., arXiv:1205.3005)."}, "notes": ["The bands, and so the gap, were made self-consistent with spin–orbit coupling, with no atom moved.", "Coordinates of k are in the reciprocal axes of the conventional cell.", "The remaining notes are on the crystal's structure and ground state.", "The gap in r²SCAN is typically 20 to 30% too narrow, by our tests."], "values": {"r²SCAN_gap_without_the_coupling_eV": 1.17, "r²SCAN_gap_with_the_coupling_eV": 1.09, "valence_top_at": "near k = (0.33, 0.33, 0.1)", "conduction_bottom_at": "near k = (0.33, 0.33, 0.44)", "valence_spin_splitting_meV": 180, "conduction_spin_splitting_meV": 5}, "structure": {"cell": {"a": 4.747, "c": 5.374}, "sites": [["Ba", "1a", 0, 0, 0], ["Ru", "1d", "1/3", "2/3", 0.5], ["Zn", "1f", "2/3", "1/3", 0.5], ["H", "6l", 0.0293, 0.4072, 0.3081]], "relaxed_in": "r²SCAN", "starting_structure": "a calculated one from the Alexandria database"}, "ground_state": {"method": "r²SCAN", "program": "dft", "energy_above_hull_meV_per_atom": 50, "magnetic_order": "none"}, "notes_on_the_results": {"notes": ["Without the coupling, neither edge is a threefold level that lies clear of the other bands, so no split-off energy is given.", "Spins at the valence edge: the band's two branches lie 181 meV apart, with their spins along [0 0 1]. The edge is a valley away from the k-points at which time reversal makes them meet, so it has no linear coefficient. Of such points the band comes nearest to the edge at M, 103 meV lower, near which its branches part by 2αk, with α of 0.42 eV Å roughly along [0 1 0] and next to nothing across it.", "Spins at the conduction edge: the band's two branches lie 5.1 meV apart. The edge is a valley away from the k-points at which time reversal makes them meet, so it has no linear coefficient. Of such points the band comes nearest to the edge at L, 141 meV higher, near which its branches part by 2αk, with α of 0.09 eV Å roughly along [0 1 3], 0.07 along [2 1 0], and next to nothing at right angles to both."]}, "run_times": {"this_property": ["r²SCAN+SOC single point with band energies (9 atoms, 5×5×5 k-mesh, with a search for the band edges over many further k-points): 11 s on 16 vCPUs (Intel Xeon)."]}}